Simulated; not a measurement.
{"formula": "MgAg6Al5", "space_group": "Cmmm", "property": "Bader charges", "method": {"name": "r²SCAN, with Bader's analysis of the density", "program": "our DFT code", "known_error": "In our tests on over 100 crystals, our DFT code's and VASP's mean charges of an element differed by 0.01 e in the median, and by about 0.3 e at most, in perchlorates, where our DFT code's match a calculation with all the electrons."}, "notes": ["Sites are numbered by element in the order of the structure's list, and are given only where an element's atoms differ by 0.05 e or more.", "A Bader charge is not an oxidation state: in a salt it's usually smaller, and in an alloy it also counts how the atoms share the space.", "Our own script averages the atoms' charges, and gives any maximum of the density on a bond between two like atoms of a non-metal or metalloid to those atoms.", "Electrons between the atoms, as in an electride, count as an atom's unless the density has a maximum there."], "structure": {"cell": {"a": 4.127, "b": 12.422, "c": 7.775}, "sites": [["Mg", "2a", 0, 0, 0], ["Ag", "4l", 0, 0.5, 0.2545], ["Ag", "8n", 0, 0.1673, 0.2549], ["Al", "2d", 0, 0, 0.5], ["Al", "4i", 0, 0.3278, 0], ["Al", "4j", 0, 0.3328, 0.5]], "relaxed_in": "r²SCAN", "starting_structure": "a calculated one from the Alexandria database"}, "values": {"mean_charges_e": {"Mg": 1.59, "Ag": -0.85, "Al": 0.71}, "charges_of_unlike_sites_e": {"Al1": 0.86, "Al2": 0.51, "Al3": 0.82}, "mean_basin_volumes_Å3": {"Mg": 5.8, "Ag": 21.1, "Al": 13.3}}, "ground_state": {"method": "r²SCAN", "program": "our DFT code", "energy_above_hull_meV_per_atom": 63, "magnetic_order": "none"}, "run_times": {"this_property": ["Our DFT code, r²SCAN single point with Bader charges (12 atoms, 432 k-points): 29 s on 4 vCPUs (AMD EPYC)."]}}